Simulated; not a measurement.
{"formula": "ZnFe2O4", "space_group": "Fd-3m", "property": "the gap and the moments in a hybrid functional", "method": {"name": "a hybrid functional, starting from the crystal as relaxed in r²SCAN+U (U = 2.5 eV on Fe)", "program": "dft", "settings": {"hybrid": "r2SCANh"}, "run_in": "r²SCANh", "as_run": ["The DFT code calculated the crystal as relaxed in r²SCAN+U, with no atom moved and in its magnetic order, in r²SCANh, which has 10% exact exchange at every range, with the rest of exchange and correlation from r²SCAN."], "in_general": "Bands and any moments are made self-consistent in the hybrid from the ground state's magnetic order, with atoms held and without spin–orbit coupling. The less a crystal screens, the more exact exchange it needs. In our tests against 125 nonmagnetic solids' measured gaps, HSE06 was mostly nearer where PBE0 gave under 5 eV, which averaged 0.5 too wide. PBE0 was nearer above. Beyond 6.5 eV both fell short. The DFT code gives the levels and the moments, and our own scripts find the band edges among them."}, "notes": ["The DFT code calculated the crystal as relaxed in r²SCAN+U, with no atom moved and in its magnetic order, in r²SCANh, which has 10% exact exchange at every range, with the rest of exchange and correlation from r²SCAN."], "values": {"band_gap_by_r²SCANh_in_eV": 2.29}, "structure": {"origin_choice": 2, "cell": {"a": 8.449}, "sites": [["Zn", "8a", 0.125, 0.125, 0.125], ["Fe", "16d", 0.5, 0.5, 0.5], ["O", "32e", 0.26, 0.26, 0.26]], "relaxed_in": "r²SCAN+U (U = 2.5 eV on Fe)", "starting_structure": "a measured one from the Crystallography Open Database"}, "notes_on_the_results": {"notes": ["Band gap (r²SCANh): 2.29 eV, indirect. The least direct gap is 2.31 eV. That is in the zone of the magnetic cell, which is twice as large as the crystal's primitive cell and folds its bands. r²SCAN+U's own gap is 1.89 eV, and its least direct gap is 1.91 eV.", "Moments in r²SCANh: Fe 4.02 (4.01 before), O 0.11 to 0.30 (0.10 to 0.28 before) μB, with a net moment of 0.00 μB per formula unit."]}, "run_times": {"this_calculation": ["r²SCANh single point with band energies (28 atoms, 32 k-points, bands at 2 k-points, spin-polarised): 5.3 min on 16 vCPUs (Intel Xeon).", "PBEsol+U single point (28 atoms, 8 k-points, spin-polarised): 50 s on 4 vCPUs (Intel Xeon).", "r²SCANh single point (28 atoms, 32 k-points, spin-polarised): 4.7 min on 16 vCPUs (Intel Xeon).", "Together these used 2.7 vCPU-hours."]}}